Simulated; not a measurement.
{"formula": "HoRuSi", "space_group": "Pnma", "property": "electron–phonon coupling and superconductivity", "method": {"name": "Harmonic phonons and their coupling to the electrons by linear response in r²SCAN, without spin–orbit coupling, and then the isotropic Eliashberg equations, with an assumed μ* of 0.13, the conventional value (arXiv:cond-mat/9604124), which we take at the phonons' root mean square energy", "program": "our DFT code", "known_error": "In our tests on 39 superconductors it gave 0.3 to 5.5 times the measured transition temperature, and typically 1.3 times, on 20 its λ was typically 1.5 times the value inferred from experiment, and a few metals that hardly superconduct, or don't, got transitions of up to 12 K, but no crystal in those tests has 4f moments."}, "notes": ["The mesh of phonons stands for a supercell 11 Å wide. The electrons' smearing of 0.4 eV, with which the phonons were calculated, can hide a weak charge-density wave. For the sums over the Fermi surface, the phonons and their coupling were interpolated onto a much denser mesh.", "With an eighth of the points on the mesh for the Fermi surface, λ comes out within 1%, and the transition within 0.1 K. The full mesh's density of states is within 3% of the converged one. The phonons' own mesh wasn't refined. At q = (0, 0, 0.5), q = (0, 0.5, 0.5), q = (0.5, 0, 0.5) and q = (0.5, 0.5, 0.5) in the reciprocal axes of the cell that is given, where a distortion would double the primitive cell, the phonons are merely interpolated, so an instability there could be missed.", "The 4f moments of Ho, which would break the pairs and could remove any transition, are left out.", "Our own script gets the gap at 0 K, which is Δ and not 2Δ, from the isotropic transition by Mitrović's fit, the coherence length from that gap, and the penetration depth from λ and the plasma energy, as means over directions for a crystal without defects.", "The remaining notes are on the crystal's structure and ground state.", "Ho is calculated as trivalent, with its 4f electrons held in the core, so their moment and levels are left out. Its PAW file is pslibrary's, regenerated with an added f projector that was set by agreement with VASP."], "values": {"electron_phonon_coupling_lambda": 0.56, "lambda_by_the_element_that_moves": {"Ho": 0.24, "Ru": 0.2, "Si": 0.12}, "three_lowest_branches_share_of_lambda_percent": 16, "most_strongly_coupled_share_of_the_zone_that_gives_half_of_lambda_percent": 45, "superconducting_temperature_without_4f_moments_K": 2.0, "superconducting_temperature_at_other_mu_star_without_4f_moments_K": {"0.10": 3.1, "0.16": 1.2}, "superconducting_temperature_anisotropic_without_4f_moments_K": 2.1, "superconducting_temperature_by_mcmillans_formula_without_4f_moments_K": 2.3, "superconducting_temperature_by_allen_and_dynes_formula_without_4f_moments_K": 2.4, "superconducting_gap_without_4f_moments_meV": 0.3, "gap_spread_without_4f_moments_percent": 29, "london_penetration_depth_without_4f_moments_nm": 82, "coherence_length_without_4f_moments_nm": 120, "sommerfeld_coefficient_with_phonon_enhancement_mJ_per_K2_per_mol_of_formula_units": 8.5, "states_of_both_spins_at_fermi_level_per_eV_per_atom": 0.77, "plasma_energy_eV": 3.0, "root_mean_square_fermi_speed_1e6_m_per_s": 0.28, "coupling_weighted_logarithmic_mean_phonon_energy_meV": 16, "coupling_weighted_root_mean_square_phonon_energy_meV": 22, "lambda_times_mean_square_phonon_energy_meV2": 260, "phonon_energy_below_which_half_of_lambda_lies_meV": 16, "highest_phonon_energy_meV": 45}, "structure": {"cell": {"a": 6.948, "b": 4.313, "c": 7.024}, "sites": [["Ho", "4c", 0.0151, 0.25, 0.1873], ["Ru", "4c", 0.3472, 0.25, 0.9334], ["Si", "4c", 0.1952, 0.25, 0.6063]], "relaxed_in": "r²SCAN", "starting_structure": "a calculated one from the Materials Project"}, "ground_state": {"method": "r²SCAN", "program": "our DFT code", "energy_above_hull_meV_per_atom": 0, "magnetic_order_without_4f_moments": "none"}, "notes_on_the_results": {"notes": ["The anisotropic transition temperature is from equations that let the gap vary over the Fermi surface, and follow the density of states away from the Fermi level. At a quarter of that temperature, the middle 90% of the states at the Fermi level have gaps of 0.28 to 0.37 meV, a spread of 29% of their mean.", "The remaining notes are on the crystal's structure and ground state.", "An estimate puts this formula's other structure higher. It rests on a stored DFT result in VASP's r²SCAN, shifted by a fit to the scale of our DFT code's r²SCAN. Only the shift depends on a structure that a learned potential relaxed."]}, "run_times": {"this_property": ["Our DFT code, r²SCAN single point, 2 runs (12 atoms): 12 s (48 k-points) and 51 s (400 k-points) on 4 vCPUs (Intel Xeon).", "Our DFT code, r²SCAN relaxation (12 atoms, 180 k-points, 2 steps): 4 s on 16 vCPUs (AMD EPYC).", "Our DFT code, r²SCAN DFPT electron–phonon coupling with its ground state, Boltzmann resistivity and Eliashberg equations (12 atoms, 216 k-points, 8-point q-mesh, 4,096-point fine k- and q-mesh): 53 min on 60 vCPUs (Intel Xeon).", "Together these used 53 vCPU-hours."]}}